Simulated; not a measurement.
{"formula": "Ag2ICl", "space_group": "I-42d", "property": "relaxed structure and formation energy", "method": {"name": "r²SCAN+rVV10", "program": "dft"}, "notes": ["A learned potential took the relaxation's first steps, and DFT finished it. No distortion of lower symmetry was looked for, except any that an order of spins or orbitals brings, so the crystal may be unstable against one.", "The values with spin–orbit coupling rest on a further run, with no atom moved. All the others leave it out.", "The hull is built from a list of measured and predicted phases of these elements, in the same method. Most of those were relaxed by a learned potential and then loosely by DFT, which in a few left the potential's cell as it was.", "In our tests the cohesive energies of 22 transition metals missed by 0.4 eV per atom on average, and a compound carries its elements' errors in proportion.", "The formation energy is relative to fcc Ag, solid I₂ and Cl₂ molecules.", "Our list of phases has no other structure of this formula, so none was compared.", "r²SCAN+rVV10 puts Cu's and Ag's filled d levels too high, so such a compound's gap is typically 1 to 2 eV too narrow, and can close.", "With spin–orbit coupling a gap in r²SCAN+rVV10 is usually too narrow, so it needn't be nearer the real one than the gap without."], "structure": {"cell": {"a": 6.05, "c": 13.096}, "sites": [["Ag", "8d", 0.2828, 0.25, 0.125], ["I", "4a", 0, 0, 0], ["Cl", "4b", 0, 0, 0.5]], "relaxed_in": "r²SCAN+rVV10", "before_relaxation": {"source": "a calculated one from the Open Quantum Materials Database", "space_group": "I-42d", "cell": {"a": 6.319, "c": 12.771}, "sites": [["Ag", "8d", 0.2738, 0.25, 0.125], ["I", "4a", 0, 0, 0], ["Cl", "4b", 0, 0, 0.5]]}}, "values": {"formation_energy_eV_per_atom": -0.412, "energy_above_hull_meV_per_atom": 58, "cohesive_energy_eV_per_atom": 2.69, "band_gap_eV": 1.63, "gap_is_direct": true, "least_direct_gap_eV": 1.63, "density_g_per_cm3": 5.24, "volume_Å3_per_atom": 29.96, "magnetic_order": "none", "formation_energy_with_spin_orbit_eV_per_atom": -0.403, "band_gap_with_spin_orbit_eV": 1.53, "least_direct_gap_with_spin_orbit_eV": 1.53, "dimensions_of_bonding": 3, "is_polar": false, "nearest_neighbours_Å": {"Ag–Cl": 2.59, "Ag–I": 2.81}, "neighbours": {"Ag": "2 Cl at 2.59 Å and 2 I at 2.81 Å [AgCl₂I₂ tetrahedron, angles 105 to 119°]", "I": "4 Ag at 2.81 Å", "Cl": "4 Ag at 2.59 Å"}, "lowest_mixture_of_other_formulas": [{"formula": "AgCl", "space_group": "Fm-3m", "share_of_atoms": 0.5, "formation_energy_eV_per_atom": -0.673, "structure_is_from": "the Materials Project"}, {"formula": "AgI", "space_group": "P6_3mc", "share_of_atoms": 0.5, "formation_energy_eV_per_atom": -0.269, "structure_is_from": "the Materials Project"}], "energy_above_that_mixture_meV_per_atom": 58}, "notes_on_the_results": {"notes": ["Through its 2 I and 2 Cl, Ag shares corners with 12 Ag (Ag–Cl/I–Ag 102 to 114°).", "No moments survive from a start with parallel spins.", "The band gap is direct, at Γ."], "on_the_method": {"known_error": "On compounds with a large volume per atom in our tests, it missed measured formation enthalpies by 0.06 eV per atom and volumes by 1.7% on average. Its competing phases and elements may have used any of our builds. Put on one zero, their energies agreed within 0.13 meV per atom in nine of ten, but about one magnetic run in fifty ended in another state."}}, "run_times": {"relaxation_and_ground_state": ["The learned potential PET-MAD, first guess at the structure, which DFT may not use (8 atoms): 10 s on 4 vCPUs (AMD EPYC).", "r²SCAN+rVV10 single point, 3 runs (8 atoms): from 5 s (32 k-points) to 19 s (36 k-points, spin-polarised) on 4 vCPUs (Intel Xeon), summing to 40 s.", "r²SCAN+rVV10 relaxation (8 atoms, 36 k-points, 7 steps): 25 s on 4 vCPUs (Intel Xeon).", "r²SCAN+rVV10 single point with band energies, 2 runs (8 atoms, 36 k-points): 7 s (bands at 3 k-points) and 20 s (bands at 39 k-points) on 4 vCPUs (Intel Xeon).", "r²SCAN+rVV10+SOC single point with band energies, 2 runs (8 atoms, 32 k-points): 8 s (bands at 8 k-points) and 8 s (with a search for the band edges over many further k-points) on 16 vCPUs (AMD EPYC).", "Together these used 11 vCPU-minutes."]}}